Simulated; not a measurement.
{"material": "NbPd2", "structure_type": "space group Immm", "space_group": "Immm (71)", "method": "Plane-wave PAW DFT, on a perfect, fully ordered crystal. r²SCAN, PBEsol and RPBE each relaxed it at 0 K within its space group, and searched its primitive cell for a lower electronic or magnetic state. Each keeps its own lattice. The main method is r²SCAN, whose lattice and moments any further method takes, with no such search. Spin–orbit coupling is left out unless it's named. The linearised Boltzmann equation was solved with harmonic phonons and their couplings from density-functional perturbation theory. It leaves out thermal expansion, anharmonicity, defects, and scattering by other electrons or by spins. A mean resistivity is that of the mean conductivity. A mean free path is the Fermi surface's ρλ over the resistivity, unless it's weighted by the current.", "lab_check": "This method missed its lab check. At room temperature the main method differed from the measured phonon-limited resistivities of 10 compounds by a factor of 1.6 on average (7 too low). Studies of one compound can differ by 70%. It differed from 16 less certain values, most of which include defects' resistance, by a factor of 1.9 on average (15 too low).", "conventional_cell_by_method": {"r²SCAN": {"a_A": 2.8291, "b_A": 3.928, "c_A": 8.4125}, "PBEsol": {"a_A": 2.8038, "b_A": 3.911, "c_A": 8.3478}, "RPBE": {"a_A": 2.8734, "b_A": 3.9707, "c_A": 8.5304}}, "primitive_cell_in_r²SCAN": {"vectors_A": [[-1.4146, 1.964, 4.2063], [1.4146, -1.964, 4.2063], [1.4146, 1.964, -4.2063]], "fractional_sites": [["Nb", 0.0, 0.0, 0.0], ["Pd", 0.3336, 0.3336, 0.0], ["Pd", 0.6664, 0.6664, 0.0]]}, "by_method": {"r²SCAN": {"resistivity_uohm_cm": {"295 K": {"along a": 9.85, "along b": 10.5, "along c": 20.5, "mean": 12.2}, "373 K": {"along a": 12.7, "along b": 13.5, "along c": 26.4, "mean": 15.7}, "673 K": {"along a": 23.4, "along b": 25.1, "along c": 48.9, "mean": 29.1}}, "at_295_K": {"mean_free_path_nm": {"along a": 6.17, "along b": 7.67, "along c": 7.52}, "current_weighted_mean_free_path_nm": {"along a": 7.69, "along b": 8.15, "along c": 8.59}}, "on_the_0_K_Fermi_surface": {"electron_phonon_coupling": 0.399, "transport_coupling": {"along a": 0.514, "along b": 0.363, "along c": 0.378}, "log_mean_phonon_meV": 16.2, "squared_plasma_energy_eV2": {"along a": 50.4, "along b": 37.5, "along c": 20.0}}}, "PBEsol": {"resistivity_uohm_cm": {"295 K": {"along a": 8.49, "along b": 9.45, "along c": 19.2, "mean": 10.9}, "373 K": {"along a": 11.0, "along b": 12.2, "along c": 24.8, "mean": 14.1}, "673 K": {"along a": 20.5, "along b": 22.9, "along c": 46.4, "mean": 26.3}}, "at_295_K": {"mean_free_path_nm": {"along a": 6.85, "along b": 8.17, "along c": 8.12}, "current_weighted_mean_free_path_nm": {"along a": 8.26, "along b": 8.58, "along c": 9.15}}, "on_the_0_K_Fermi_surface": {"electron_phonon_coupling": 0.358, "transport_coupling": {"along a": 0.443, "along b": 0.329, "along c": 0.344}, "log_mean_phonon_meV": 17.1, "squared_plasma_energy_eV2": {"along a": 51.8, "along b": 38.0, "along c": 19.5}}}, "RPBE": {"resistivity_uohm_cm": {"295 K": {"along a": 11.2, "along b": 11.8, "along c": 22.7, "mean": 13.8}, "373 K": {"along a": 14.4, "along b": 15.1, "along c": 29.1, "mean": 17.6}, "673 K": {"along a": 26.5, "along b": 28.1, "along c": 53.7, "mean": 32.6}}, "at_295_K": {"mean_free_path_nm": {"along a": 5.64, "along b": 7.08, "along c": 7.05}, "current_weighted_mean_free_path_nm": {"along a": 7.04, "along b": 7.55, "along c": 8.12}}, "on_the_0_K_Fermi_surface": {"electron_phonon_coupling": 0.389, "transport_coupling": {"along a": 0.497, "along b": 0.354, "along c": 0.369}, "log_mean_phonon_meV": 15.2, "squared_plasma_energy_eV2": {"along a": 43.4, "along b": 32.8, "along c": 17.8}}}, "r²SCAN with spin–orbit coupling": {"resistivity_uohm_cm": {"295 K": {"along a": 10.1, "along b": 10.7, "along c": 21.2, "mean": 12.5}, "373 K": {"along a": 13.0, "along b": 13.7, "along c": 27.2, "mean": 16.1}, "673 K": {"along a": 24.1, "along b": 25.5, "along c": 50.5, "mean": 29.8}}, "at_295_K": {"mean_free_path_nm": {"along a": 6.03, "along b": 7.52, "along c": 7.39}, "current_weighted_mean_free_path_nm": {"along a": 7.51, "along b": 7.98, "along c": 8.44}}, "on_the_0_K_Fermi_surface": {"electron_phonon_coupling": 0.403, "transport_coupling": {"along a": 0.52, "along b": 0.366, "along c": 0.383}, "log_mean_phonon_meV": 16.2, "squared_plasma_energy_eV2": {"along a": 49.8, "along b": 37.2, "along c": 19.6}}}}, "mean_resistivity_at_295_K": {"range_across_methods_as_percent_of_their_mean": 23.0, "over_copper's_in_the_same_functional": {"r²SCAN": 7.36, "PBEsol": 6.71, "RPBE": 7.37, "r²SCAN with spin–orbit coupling": 7.54}}, "convergence_in_r²SCAN_at_295_K": {"meshes": {"electrons": [25, 25, 25], "phonons": [5, 5, 5], "scattering": [20, 20, 20]}, "compared_with": {"electrons": [35, 35, 35], "phonons": [7, 7, 7], "scattering": [28, 28, 28]}, "largest_change_of_the_resistivity_along_an_axis_percent": -0.1}, "run_times": ["r²SCAN relaxation of the crystal, with a search for lower electronic states, in the DFT code (3 atoms): 532 s on 32 vCPUs (Intel Xeon).", "PBEsol relaxation of the crystal, with a search for lower electronic states, in the DFT code (3 atoms): 425 s on 32 vCPUs (AMD EPYC 9755).", "RPBE relaxation of the crystal, with a search for lower electronic states, in the DFT code (3 atoms): 474 s on 32 vCPUs (AMD EPYC 9755).", "r²SCAN phonons and phonon-limited resistivity, in the DFT code, 3 runs (3 atoms): 1,719 to 33,316 s each on 32 vCPUs (AMD EPYC, Intel Xeon).", "PBEsol phonons and phonon-limited resistivity, in the DFT code, 2 runs (3 atoms): 1,168 to 2,357 s each on 32 vCPUs (AMD EPYC, AMD EPYC 9755).", "RPBE phonons and phonon-limited resistivity, in the DFT code, 2 runs (3 atoms): 1,024 to 1,858 s each on 32 vCPUs (AMD EPYC, AMD EPYC 9755).", "r²SCAN with spin–orbit coupling phonons and phonon-limited resistivity, in the DFT code (3 atoms): 36,459 s on 32 vCPUs (Intel Xeon).", "r²SCAN with spin–orbit coupling phonons and phonon-limited resistivity, in the DFT code (3 atoms): 1,136 s on one H100."]}